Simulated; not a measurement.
{"formula": "LaMg2In2", "space_group": "I4/mmm", "property": "Bader charges", "method": {"name": "r²SCAN, with Bader's analysis of the density", "program": "our DFT code", "known_error": "In our tests on over 100 crystals, our DFT code's and VASP's mean charges of an element differed by 0.01 e in the median, and by about 0.3 e at most, in perchlorates, where our DFT code's match a calculation with all the electrons."}, "notes": ["A Bader charge is not an oxidation state: in a salt it's usually smaller, and in an alloy it also counts how the atoms share the space.", "Our own script averages the atoms' charges, and gives any maximum of the density on a bond between two like atoms of a non-metal or metalloid to those atoms.", "Electrons between the atoms, as in an electride, count as an atom's unless the density has a maximum there."], "structure": {"cell": {"a": 4.606, "c": 12.564}, "sites": [["La", "2a", 0, 0, 0], ["Mg", "4d", 0, 0.5, 0.25], ["In", "4e", 0, 0, 0.3899]], "relaxed_in": "r²SCAN", "starting_structure": "a calculated one from the Open Quantum Materials Database"}, "values": {"mean_charges_e": {"La": 1.43, "Mg": 1.38, "In": -2.09}, "mean_basin_volumes_Å3": {"La": 27.2, "Mg": 8.7, "In": 44.4}}, "ground_state": {"method": "r²SCAN", "program": "our DFT code", "energy_above_hull_meV_per_atom": 0, "magnetic_order": "none"}, "run_times": {"this_property": ["Our DFT code, r²SCAN single point with Bader charges (5 atoms, 800 k-points): 13 s on 4 vCPUs (AMD EPYC)."]}}